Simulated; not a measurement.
{"formula": "CuInSiS4", "space_group": "I-4", "property": "point defect", "of": {"defect": "S vacancy"}, "method": {"name": "r²SCAN supercell at one k-point, searched from several starting structures in PBEsol, corrected for its size, and set against HSE06's band edges", "program": "VASP 6.6.1, with our DFT code for the band edges and the permittivity, and pydefect 0.10.1 for the correction", "known_error": "Seven anion vacancies' levels were 0.6 eV from measured ones on average; formation energies were 0.5 eV off for Schottky and Frenkel pairs, nearly all in halides, and a like calculation of neutral oxygen vacancies was 0.8 eV off."}, "notes": ["Charges from +2 to −2 were calculated, in a supercell of 56 atoms whose images lie 11.2 Å apart. There, at one mean-value k-point, away from Γ, VASP relaxed 14 defect structures with PBEsol, and then, with r²SCAN, the best at each charge that the defect held. A relaxation stops, often at its first step in the second functional, once it is predicted to gain under 4 meV more in the first or 8 meV in the second, and that gain is counted. One that runs out of steps may have up to 50 meV left. The size correction (after Kumagai and Oba) uses a static permittivity of 8.7 to 9.6 by axis.", "The remaining notes are on the crystal's structure and ground state.", "r²SCAN puts Cu's and Ag's filled d levels too high, so such a compound's gap is typically 0.6 to 1.1 eV too narrow, and can close."], "caution": "Some of these results are doubtful; see the notes after them.", "structure": {"cell": {"a": 5.597, "c": 9.74}, "sites": [["Cu", "2a", 0, 0, 0], ["In", "2b", 0, 0, 0.5], ["Si", "2c", 0, 0.5, 0.25], ["S", "8g", 0.2167, 0.2547, 0.1375]], "relaxed_in": "r²SCAN", "starting_structure": "a calculated one, made by putting other elements into a structure from the Materials Project or the Crystallography Open Database and relaxing it with the learned potential PET-OMat"}, "values": {"host_band_gap_eV": 2.72, "stable_charges": [2, 0, -1], "transition_levels": [{"charges": "+2/0", "above_valence_band_eV": 0.58, "below_conduction_band_eV": 2.13}, {"charges": "0/-1", "above_valence_band_eV": 2.48, "below_conduction_band_eV": 0.24}], "formation_energy_with_fermi_level_at_valence_band_top_eV": {"+2": 0.04, "+1": 1.45, "0": 1.2, "-1": 3.68, "-2": 6.46}, "formation_energy_with_fermi_level_in_mid_gap_eV": 1.2, "growth_for_these_energies": {"favours_the_defect": "most", "chemical_potentials_from_elements_at_0_K_eV": {"S": -1.12}, "in_equilibrium_with": ["solid SiS₂ from the Materials Project", "solid Cu₄Si from our own calculations", "solid InS from the Materials Project"]}, "opposite_growth": {"chemical_potentials_from_elements_at_0_K_eV": {"S": 0.0}, "in_equilibrium_with": ["elemental S"], "adds_to_formation_energy_eV": 1.12}, "unpaired_electrons": {"+2": 0, "0": 0, "-1": 1}, "capture_of_a_carrier": {"charge_before": -1, "captures": "hole", "zero_phonon_line_eV": 2.48, "relaxation_energy_eV": 0.46, "mean_phonon_energy_meV": 27, "huang_rhys_factor": 17.1, "classical_barrier_to_nonradiative_capture_eV": 2.24, "emission_peak_if_radiative_eV": 2.02, "emission_width_at_300_K_eV": 0.38}}, "ground_state": {"method": "r²SCAN", "program": "our DFT code", "energy_above_hull_meV_per_atom": 0, "magnetic_order": "none"}, "notes_on_the_results": {"notes": ["Aligned by the mean electrostatic potential, HSE06's valence-band top lies 0.70 eV below r²SCAN's, and its conduction-band bottom 0.15 eV above r²SCAN's, whose gap is 1.86 eV with the supercell's settings. Unless it is said below, a deep level stays put while those edges move, so its depth changes by that edge's shift.", "The level (+2/0) takes more than one electron at once (negative U), and there the charge +1 lies 0.83 eV higher.", "At a charge of +2, one In atom nearby moves 1.1 Å away from the site, and then has 4 S at 2.41 to 2.87 Å. At a charge of 0, its nearest Si (at first 2.13 Å away) moves about 0.1 Å inwards, its nearest Cu (at first 2.30 Å away) moves about 0.65 Å outwards, and its nearest In (at first 2.49 Å away) moves about 0.55 Å inwards. At a charge of −1, with one unpaired electron and 65% of the atoms' spin on one In, one Si and one S, its nearest Si (at first 2.13 Å away) moves about 0.2 Å inwards, its nearest Cu (at first 2.30 Å away) moves about 0.55 Å outwards, and its nearest In (at first 2.49 Å away) moves about 0.7 Å inwards.", "At a charge of −2 it or the atoms near it can rearrange, but the best such structure that was found misses being stable by 0.06 eV where it comes nearest: one In atom nearby moves 1.0 Å towards the site, and then has 4 S at 2.87 to 3.49 Å and 1 Si at 3.12 Å.", "At a charge of −1 the defect can capture a hole from the valence-band top, which frees 2.48 eV. The atoms then move, by 4.8 amu^½ Å in mass-weighted distance, and give 0.46 eV to phonons, so the emission peaks at 2.02 eV. Of that relaxation, 0.08 eV is the correction for the cell's size, mostly for the ions' polarisation beyond it. The motion and its forces are only those within the cell. By the forces that set off that motion, the phonons' mean energy is 27 meV, and so the Huang–Rhys factor is 17. That makes the band 0.26 eV wide at half its height in the cold, and 0.38 eV at 300 K. The two states' parabolas cross 2.2 eV up, which is the classical barrier to capture without light. Any error in HSE06's gap passes into these energies. Stiff modes rule the phonons' mean energy, so the Huang–Rhys factor is a lower bound. In our tests in GaN, this method's emission peaks were 0.15 to 0.9 eV too low.", "The level (+2/0) lies inside r²SCAN's own valence band, and would leave the gap if it moved with that edge to HSE06's. Only the nearest neighbours are listed, so longer bonds may be left out. HSE06 often makes so wide a gap too narrow, by a few tenths of an eV or, in the widest, by over 2 eV, so levels may lie further from one edge or both than is given, and one just inside the true gap may be missed. The edges' error also passes into the formation energies of charged states, and of those with a shallow or localised carrier."]}, "run_times": {"this_property": ["Our DFT code, r²SCAN single point (7 atoms, 4×4×4 k-mesh): 5 s on 4 vCPUs (Intel Xeon 6975P-C).", "Our DFT code, HSE06 single point with band energies (7 atoms, 4×4×4 k-mesh, bands at 1 k-point): 21 s on 16 vCPUs (AMD EPYC).", "Our DFT code, r²SCAN single point with band energies (7 atoms, 128 k-points, bands at 4 k-points): 6 s on 4 vCPUs (Intel Xeon 6975P-C).", "Our DFT code, r²SCAN DFPT Γ-point phonons, permittivity and Born charges with their ground state (7 atoms, 5×5×5 k-mesh, further k-points of its own for the field's response): 25 s on 16 vCPUs (AMD EPYC).", "pydefect, finite-size charge corrections, 15 runs: 2 to 3 s each on 4 vCPUs, summing to 31 s.", "Its runs, timed or not, include those on the perfect crystal, and any on an element, but not those behind its hull of competing phases."]}}